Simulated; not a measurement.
{"formula": "NbIr", "space_group": "P4/mmm", "property": "relaxed structure and ground state", "method": {"name": "optB86b-vdW", "program": "VASP 6.6.1", "in_general": "The crystal is relaxed with density functional theory in VASP, a plane-wave PAW code, using optB86b-vdW, a nonlocal van der Waals functional, with spin. DFT starts from a learned potential's guess (PET-MAD or PET-OMat) where that lies near the starting structure, and from the starting structure too where the guess goes far. A few collinear magnetic orders are tried wherever a moment survives, and the relaxation keeps the starting symmetry unless such an order lowers it. All this is at 0 K, for perfectly ordered crystals, without zero-point energy, spin–orbit coupling or a Hubbard U. VASP gives the energies, forces and stresses, and our own optimiser moves the atoms and the cell, with the stress corrected for the finite cutoff."}, "values": {"volume_Å3_per_atom": 15.81, "density_g_per_cm3": 14.97, "formation_energy_eV_per_atom": -0.544, "band_gap_eV": 0.0, "magnetic_order": "none"}, "structure": {"cell": {"a": 2.857, "c": 3.875}, "sites": [["Nb", "1a", 0, 0, 0], ["Ir", "1d", 0.5, 0.5, 0.5]], "relaxed_in": "optB86b-vdW", "starting_structure": "a measured one from the Crystallography Open Database", "before_relaxation": {"space_group": "P4/mmm", "cell": {"a": 2.848, "c": 3.863}, "sites": [["Nb", "1a", 0, 0, 0], ["Ir", "1d", 0.5, 0.5, 0.5]]}}, "measured": ["Measured at an unlisted temperature: a = 2.848 Å and c = 3.863 Å (Giessen and Grant, Acta Crystallographica, 1964; COD 2310164). The relaxed volume is 0.9% larger."], "notes_on_the_results": {"notes": ["Relaxed NbIr: space group P4/mmm, 2 atoms in the primitive cell, 15.81 Å³ per atom, 14.97 g/cm³", "Neighbours: Nb has 8 Ir at 2.80 Å and 4 Nb at 2.86 Å [cuboctahedron]. Ir has 8 Nb at 2.80 Å and 4 Ir at 2.86 Å [cuboctahedron].", "Formation energy: −0.544 eV per atom, from bcc Nb (space group Im-3m) and fcc Ir (space group Fm-3m).", "Magnetism: no moments. No lower state came from starting with parallel or opposed spins.", "Band gap (optB86b-vdW): none, so it is a metal. The density of states at the Fermi level, averaged over about 0.1 eV, is 0.81 per eV per atom."]}, "run_times": {"this_calculation": ["VASP, optB86b-vdW single point, 9 runs (light settings): from 11 s (2 atoms, 1,210 k-points) to 88 s (4 atoms, 600 k-points, spin-polarised) on 16 vCPUs, summing to 5.7 min.", "The learned potential PET-OMat, finite-difference Hessian to precondition DFT's relaxation, 2 runs (2 atoms): 10 to 15 s each on 4 vCPUs (Intel Xeon).", "VASP, optB86b-vdW relaxation, 2 runs (2 atoms): 60 s (1,372 k-points, 4 steps) and 73 s (3,380 k-points, 3 steps) on 16 vCPUs (Intel Xeon).", "VASP, optB86b-vdW single point with band energies (2 atoms, 1,372 k-points, bands at 315 k-points): 45 s on 16 vCPUs (Intel Xeon).", "Together these used 2.3 vCPU-hours."]}}